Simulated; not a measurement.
{"formula": "C8H5KO4", "space_group": "Pca2_1", "property": "Bader charges", "method": {"name": "r²SCAN+rVV10, with Bader's analysis of the density", "program": "our DFT code", "known_error": "In our tests on over 100 crystals, our DFT code's and VASP's mean charges of an element differed by 0.01 e in the median, and by about 0.3 e at most, in perchlorates, where our DFT code's match a calculation with all the electrons."}, "notes": ["Sites are numbered by element in the order of the structure's list, and are given only where an element's atoms differ by 0.05 e or more.", "A Bader charge is not an oxidation state: in a salt it's usually smaller, and in an alloy it also counts how the atoms share the space.", "Our own script averages the atoms' charges, and gives any maximum of the density on a bond between two like atoms of a non-metal or metalloid to those atoms.", "The remaining notes are on the crystal's structure and ground state.", "The gap in r²SCAN+rVV10 is typically 20 to 30% too narrow, by our tests."], "structure": {"cell": {"a": 9.493, "b": 13.056, "c": 6.332}, "sites": [["K", "4a", 0.095, 0.0368, 0.0106], ["H", "4a", 0.0496, 0.5325, 0.1375], ["H", "4a", 0.1194, 0.7829, 0.2048], ["H", "4a", 0.1501, 0.5888, 0.5888], ["H", "4a", 0.2602, 0.4763, 0.3397], ["H", "4a", 0.2697, 0.3029, 0.492], ["C", "4a", 0.0534, 0.4565, 0.2065], ["C", "4a", 0.063, 0.2611, 0.387], ["C", "4a", 0.056, 0.7076, 0.7733], ["C", "4a", 0.059, 0.6104, 0.6815], ["C", "4a", 0.0712, 0.1589, 0.4957], ["C", "4a", 0.1711, 0.4252, 0.3204], ["C", "4a", 0.1767, 0.3276, 0.4071], ["C", "4a", 0.177, 0.7788, 0.7469], ["O", "4a", -0.0016, 0.8527, 0.1657], ["O", "4a", 0.1481, 0.0917, 0.4165], ["O", "4a", 0.1621, 0.8723, 0.7435], ["O", "4a", 0.2013, 0.7317, 0.2284]], "relaxed_in": "r²SCAN+rVV10", "starting_structure": "a measured one from the Crystallography Open Database"}, "values": {"mean_charges_e": {"K": 0.89, "H": 0.19, "C": 0.4, "O": -1.27}, "charges_of_unlike_sites_e": {"H1": 0.07, "H2": 0.66, "H3": 0.08, "H4": 0.06, "H5": 0.07, "C1": -0.03, "C2": -0.05, "C3": -0.02, "C4": -0.03, "C5": 1.76, "C6": -0.04, "C7": -0.02, "C8": 1.68}, "mean_basin_volumes_Å3": {"K": 20.1, "H": 5.4, "C": 9.3, "O": 17.8}}, "ground_state": {"method": "r²SCAN+rVV10", "program": "our DFT code", "energy_above_hull_meV_per_atom": 163, "magnetic_order": "none"}, "run_times": {"this_property": ["Our DFT code, r²SCAN+rVV10 single point with Bader charges (72 atoms, 48 k-points): 45 s on 16 vCPUs (AMD EPYC)."]}}